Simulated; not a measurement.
{"formula": "BaSr2CdO4", "space_group": "Cmcm", "property": "electric field gradients and quadrupole couplings", "method": {"name": "r²SCAN", "program": "dft", "known_error": "In our tests on 74 crystals, 83 quadrupole couplings of various elements lay typically 10% from the measured ones, and within 25% four times in five, though small ones can be far off."}, "notes": ["The gradients are for atoms at rest. Vzz is the tensor's principal value of largest size. A coupling is the size of eQVzz/h, for the isotope's tabulated quadrupole moment Q (Stone, IAEA, INDC(NDS)-0833, 2021). A site's number counts its element's sites in the structure's order.", "The remaining notes are on the crystal's structure and ground state.", "The gap in r²SCAN is typically 20 to 30% too narrow, by our tests."], "caution": "Some of these results are doubtful; see the notes after them.", "structure": {"cell": {"a": 3.659, "b": 12.376, "c": 12.606}, "sites": [["Ba", "4c", 0, 0.1165, 0.25], ["Sr", "8f", 0, 0.3712, 0.0405], ["Cd", "4c", 0, 0.851, 0.25], ["O", "4a", 0, 0, 0], ["O", "4c", 0, 0.4507, 0.25], ["O", "8f", 0, 0.2634, 0.6205]], "relaxed_in": "r²SCAN", "starting_structure": "a calculated one from the Alexandria database"}, "values": {"sites": {"Ba": {"Vzz_1e21_V_per_m2": 4.22, "asymmetry": 0.48, "isotope": "137Ba", "quadrupole_coupling_size_MHz": 24.1, "highest_NQR_line_MHz": 12.5}, "Sr": {"Vzz_1e21_V_per_m2": 4.19, "asymmetry": 0.17, "isotope": "87Sr", "quadrupole_coupling_size_MHz": 30.9, "highest_NQR_line_MHz": 5.14}, "Cd": {"Vzz_1e21_V_per_m2": -2.19, "asymmetry": 0.97}, "O1": {"Vzz_1e21_V_per_m2": 4.27, "asymmetry": 0.16, "Vzz_axis": "at 89° to its shortest bond (to Sr)", "isotope": "17O", "quadrupole_coupling_size_MHz": 2.64, "highest_NQR_line_MHz": 0.788}, "O2": {"Vzz_1e21_V_per_m2": -5.07, "asymmetry": 0.84, "Vzz_axis": "along c", "isotope": "17O", "quadrupole_coupling_size_MHz": 3.14, "highest_NQR_line_MHz": 0.852}, "O3": {"Vzz_1e21_V_per_m2": 4.55, "asymmetry": 0.07, "Vzz_axis": "towards a neighbouring Cd", "isotope": "17O", "quadrupole_coupling_size_MHz": 2.82, "highest_NQR_line_MHz": 0.845}}}, "ground_state": {"method": "r²SCAN", "program": "dft", "energy_above_hull_meV_per_atom": 65, "magnetic_order": "none"}, "notes_on_the_results": {"notes": ["By Löwdin's projections, O1's p orbital along the axis of Vzz holds 1.62 electrons, and the two across it 1.70 each on average; O2's p orbital along the axis of Vzz holds 1.77 electrons, and the two across it 1.67 each on average; O3's p orbital along the axis of Vzz holds 1.64 electrons, and the two across it 1.71 each on average. These counts move charge from anions to cations, so they compare only between sites with like neighbours, and to about 0.03 electron. In our tests an imbalance of under 0.2 electron followed the gradient poorly.", "Where the asymmetry is near 1, Vzz's sign and axis say little."]}, "run_times": {"this_property": ["r²SCAN single point with electric field gradients (16 atoms, 180 k-points): 37 s on 4 vCPUs (Intel Xeon).", "r²SCAN single point (16 atoms, 180 k-points): 54 s on 4 vCPUs (Intel Xeon).", "Together these used 6.1 vCPU-minutes."]}}